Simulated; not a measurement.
{"formula": "SrCuAl2", "space_group": "Cmcm", "property": "relaxed structure and formation energy", "method": {"name": "r²SCAN", "program": "dft", "known_error": "On alloys and other crystals with few anions or none in our tests, it missed measured formation enthalpies by 0.05 eV per atom and volumes by 1.5% on average. Its competing phases and elements may have used one too. Put on one zero, their energies agreed within 0.13 meV per atom in nine of ten, but about one magnetic run in fifty ended in another state."}, "notes": ["The hull is built from a list of measured and predicted phases of these elements, in the same method. Most of those were relaxed by a learned potential and then loosely by DFT, which in a few left the potential's cell as it was.", "In our tests the cohesive energies of 22 transition metals missed by 0.4 eV per atom on average, and a compound carries its elements' errors in proportion.", "The states at the Fermi level are averaged over about 0.1 eV.", "The formation energy is relative to fcc Sr (ferromagnetic in r²SCAN, unlike the real metal; the moments lower that metal by about 8 meV per Sr atom), fcc Cu and fcc Al.", "Our list of phases has no other structure of this formula, so none was compared."], "caution": "Some of these results are doubtful; see the notes after them.", "values": {"formation_energy_eV_per_atom": -0.328, "energy_above_hull_meV_per_atom": 0, "cohesive_energy_eV_per_atom": 3.55, "band_gap_eV": 0.0, "states_at_fermi_level_per_eV_per_atom": 0.4, "unenhanced_sommerfeld_coefficient_mJ_per_K2_per_mol_of_atoms": 0.95, "density_g_per_cm3": 3.93, "volume_Å3_per_atom": 21.69, "magnetic_order": "none", "dimensions_of_bonding": 3, "is_polar": false, "nearest_neighbours_Å": {"Cu–Al": 2.49, "Sr–Cu": 3.2}, "neighbours": {"Sr": "3 Cu (1 at 3.20 and 2 at 3.33 Å), 10 Al (6 at 3.46 and 4 at 3.60 Å) and 4 Sr (2 at 3.77 and 2 at 4.12 Å)", "Cu": "6 Al (2 at 2.49 and 4 at 2.53 Å) and 3 Sr (1 at 3.20 and 2 at 3.33 Å)", "Al": "3 Cu (1 at 2.49 and 2 at 2.53 Å), 3 Al (1 at 2.69 and 2 at 2.77 Å) and 5 Sr (3 at 3.46 and 2 at 3.60 Å)"}, "lowest_mixture_of_other_formulas": [{"formula": "SrCu2Al3", "space_group": "Cmcm", "share_of_atoms": 0.75, "formation_energy_eV_per_atom": -0.341, "structure_is_from": "OQMD"}, {"formula": "Sr8Al7", "space_group": "P2_13", "share_of_atoms": 0.156, "formation_energy_eV_per_atom": -0.244, "structure_is_from": "the Materials Project"}, {"formula": "Sr4Al5", "space_group": "P6_3/mmc", "share_of_atoms": 0.094, "formation_energy_eV_per_atom": -0.282, "structure_is_by_analogy": true}], "energy_above_that_mixture_meV_per_atom": -7}, "structure": {"cell": {"a": 4.118, "b": 11.641, "c": 7.239}, "sites": [["Sr", "4c", 0, 0.0447, 0.25], ["Cu", "4c", 0, 0.7694, 0.25], ["Al", "8f", 0, 0.3187, 0.0641]], "relaxed_in": "r²SCAN", "before_relaxation": {"source": "a guess, made by putting other elements into a known structure and scaling its cell", "space_group": "Cmcm", "cell": {"a": 4.357, "b": 10.061, "c": 7.736}, "sites": [["Sr", "4c", 0, 0.0651, 0.25], ["Cu", "4c", 0, 0.7801, 0.25], ["Al", "8f", 0, 0.3558, 0.0556]]}}, "notes_on_the_results": {"notes": ["DFT reaches this structure both by itself and after a learned potential has taken the relaxation's first steps. No distortion of lower symmetry was looked for, except any that an order of spins or orbitals brings, so the crystal may be unstable against one.", "The crystal's relaxation moved far from the starting structure.", "The relaxed crystal is itself among the listed phases, one built by analogy with a form of MgCuAl₂.", "No moments survive from a start with parallel spins."]}, "run_times": {"relaxation_and_ground_state": ["The learned potential PET-MAD, first guess at the structure, which DFT may not use (8 atoms): 14 s on 4 vCPUs (AMD EPYC).", "r²SCAN single point, 5 runs (8 atoms): from 7 s (225 k-points, light settings) to 14 s (540 k-points) on 4 vCPUs (AMD EPYC), summing to 55 s.", "r²SCAN relaxation (8 atoms, 240 k-points, 5 steps): 9 s on 16 vCPUs (AMD EPYC).", "r²SCAN relaxation, 2 runs (8 atoms): 14 s (108 k-points, 7 steps) and 20 s (96 k-points, 8 steps) on 4 vCPUs (AMD EPYC).", "r²SCAN single point with band energies (8 atoms, 300 k-points, bands at 244 k-points): 13 s on 16 vCPUs (AMD EPYC).", "Together these used 13 vCPU-minutes."]}}